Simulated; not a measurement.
{"formula": "Mg4ZnSe5", "space_group": "R3m", "property": "point defect", "of": {"defect": "interstitial Mg"}, "method": {"name": "HSE06 supercell at one k-point, with the atoms held where r²SCAN+rVV10 left them after a search in PBEsol, and corrected for its size", "program": "VASP 6.6.1, with our DFT code for the band gap and the permittivities, and pydefect 0.10.1 for the correction", "known_error": "This sort of defect wasn't checked systematically, but donors' levels deeper than 0.1 eV were 0.3 eV from measured ones on average, and anion vacancies' 0.5 eV."}, "notes": ["Charges from +2 to 0 were calculated, in a supercell of 70 atoms whose images lie 11.0 Å apart. There, at one mean-value k-point, away from Γ, VASP relaxed six defect structures with PBEsol, and then, with r²SCAN+rVV10, the best at each charge that the defect held. A relaxation stops, often at its first step in the second functional, once it is predicted to gain under 4 meV more in the first or 8 meV in the second, and that gain is counted. One that runs out of steps may have up to 50 meV left. The size correction (after Kumagai and Oba) uses a static permittivity of 7.0 to 7.3 by axis.", "Only its likeliest places were calculated, so a lower one may have been missed. Only the nearest neighbours are listed, so longer bonds may be left out.", "The remaining notes are on the crystal's structure and ground state.", "The gap in r²SCAN+rVV10 is typically 20 to 30% too narrow, by our tests."], "caution": "Some of these results are doubtful; see the notes after them.", "structure": {"cell": {"a": 4.146, "c": 50.966}, "sites": [["Mg", "3a", 0, 0, 0], ["Mg", "3a", 0, 0, 0.1979], ["Mg", "3a", 0, 0, 0.4011], ["Mg", "3a", 0, 0, 0.5989], ["Zn", "3a", 0, 0, 0.7994], ["Se", "3a", 0, 0, 0.1475], ["Se", "3a", 0, 0, 0.3508], ["Se", "3a", 0, 0, 0.5486], ["Se", "3a", 0, 0, 0.7514], ["Se", "3a", 0, 0, 0.9497]], "relaxed_in": "r²SCAN+rVV10", "starting_structure": "a calculated one from the Alexandria database"}, "values": {"host_band_gap_eV": 3.05, "stable_charges": null, "transition_levels": [{"charges": "+2/+1", "above_valence_band_eV": null, "below_conduction_band_eV": null}, {"charges": "+1/0", "above_valence_band_eV": null, "below_conduction_band_eV": null}]}, "ground_state": {"method": "r²SCAN+rVV10", "program": "our DFT code", "energy_above_hull_meV_per_atom": 30, "magnetic_order": "none"}, "notes_on_the_results": {"notes": ["VASP then ran HSE06 on three of the defect's structures and on the perfect cell, with the atoms held. Those are the states that were stable in r²SCAN or might become so, and the hybrid hasn't tested any other charge. The valence-band top is the perfect cell's highest level, moved by r²SCAN's step from its k-point to the true top, and the gap of 3.0 eV is HSE06's by our DFT code.", "As the Fermi level rises through the gap, the defect's charge seems to go from +2 to +1, then 0. (+2/+1) isn't settled: at a charge of +1, the study in r²SCAN, with self-interaction taken out, traps its electron, and the hybrid binds it less than that study does, and by under 0.6 eV if at all, on a structure from that study. (+1/0) isn't settled: at a charge of +1, the study in r²SCAN, with self-interaction taken out, traps its electron, and the hybrid binds it less than that study does, and by under 0.6 eV if at all, on a structure from that study. It isn't known whether the defect can turn negative.", "Counting from the valence-band top, the study from r²SCAN+rVV10's energies, in the same gap, has (+2/+1) at 2.32 eV; (+1/0) not settled. That study's energy at a charge of +1 isn't plain r²SCAN's, whose self-interaction tends to spread a carrier. The trapped electron's energy is taken from its orbital, as calculated in the same structure without that carrier. Not all of that study's levels are settled.", "At a charge of +2, it has 4 Se at 2.44 to 2.50 Å.", "With self-interaction taken out, the study in r²SCAN traps an electron 0.72 eV from the conduction-band bottom, at a charge of +1. Methods can differ by half an eV or more on such a carrier, even on one structure.", "These further numbers aren't settled. A state at a charge of +1 isn't counted, since a carrier is bound less than in r²SCAN with its self-interaction taken out. If it is counted, then by HSE06's own states, at +2 and +1, (+2/+1) lies 0.24 eV below the conduction-band bottom.", "HSE06 often makes so wide a gap too narrow, by a few tenths of an eV or, in the widest, by over 2 eV, so levels may lie further from one edge or both than is given, and one just inside the true gap may be missed."]}, "run_times": {"this_property": ["Our DFT code, r²SCAN single point, 2 runs (10 atoms): 6 s (49 k-points) and 10 s (196 k-points) on 4 vCPUs (AMD EPYC 9R45).", "Our DFT code, r²SCAN single point with band energies, 3 runs (10 atoms): from 6 s (49 k-points, bands at 3 k-points) to 13 s (49 k-points, bands at 28 k-points) on 4 vCPUs, summing to 28 s.", "Our DFT code, HSE06 single point (10 atoms, 49 k-points): 31 s on 16 vCPUs (Intel Xeon).", "Our DFT code, r²SCAN DFPT Γ-point phonons, permittivity and Born charges with their ground state (10 atoms, 100 k-points, further k-points of its own for the field's response): 3.6 min on 4 vCPUs (Intel Xeon).", "pydefect, finite-size charge corrections, 12 runs: 2 to 3 s each on 4 vCPUs, summing to 28 s.", "Its runs, timed or not, include those on the perfect crystal, and the semilocal search for the defect's structures."]}}